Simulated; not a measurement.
{"formula": "La6SbS4", "space_group": "Cmcm", "property": "Bader charges", "method": {"name": "r²SCAN+rVV10, with Bader's analysis of the density", "program": "our DFT code", "known_error": "In our tests on over 100 crystals, our DFT code's and VASP's mean charges of an element differed by 0.01 e in the median, and by about 0.3 e at most, in perchlorates, where our DFT code's match a calculation with all the electrons."}, "notes": ["Sites are numbered by element in the order of the structure's list, and are given only where an element's atoms differ by 0.05 e or more.", "A Bader charge is not an oxidation state: in a salt it's usually smaller, and in an alloy it also counts how the atoms share the space.", "Our own script averages the atoms' charges, and gives any maximum of the density on a bond between two like atoms of a non-metal or metalloid to those atoms.", "Electrons between the atoms, as in an electride, count as an atom's unless the density has a maximum there.", "The values leave out spin–orbit coupling.", "The remaining notes are on the crystal's structure and ground state.", "r²SCAN+rVV10 can give a metal moments that are too large, or that the real one lacks, and can choose the wrong order."], "structure": {"cell": {"a": 4.243, "b": 13.673, "c": 21.179}, "sites": [["La", "4a", 0, 0, 0], ["La", "4c", 0, 0.1606, 0.25], ["La", "8f", 0, 0.2695, 0.5875], ["La", "8f", 0, 0.4577, 0.1587], ["Sb", "4c", 0, 0.8366, 0.25], ["S", "8f", 0, 0.0935, 0.1223], ["S", "8f", 0, 0.3609, 0.0378]], "relaxed_in": "r²SCAN+rVV10", "starting_structure": "a calculated one from the Alexandria database"}, "values": {"mean_charges_e": {"La": 1.37, "Sb": -1.88, "S": -1.59}, "charges_of_unlike_sites_e": {"La1": 1.58, "La2": 1.18, "La3": 1.5, "La4": 1.24}, "mean_basin_volumes_Å3": {"La": 25.4, "Sb": 43.8, "S": 27.8}}, "ground_state": {"method": "r²SCAN+rVV10", "program": "our DFT code", "energy_above_hull_meV_per_atom": 46, "magnetic_order": "antiferromagnetic"}, "run_times": {"this_property": ["Our DFT code, r²SCAN+rVV10 single point with Bader charges, 2 runs (44 atoms, 80 k-points, spin-polarised): 4.8 to 19 min each on 16 vCPUs."]}}